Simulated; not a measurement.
{"formula": "K3Ac2PuO6", "space_group": "C2/m", "property": "magnetic ground state among collinear orders", "method": {"name": "r²SCAN+U (U = 1 eV on Pu)", "program": "dft", "known_error": "Our tests don't give its error for the magnetic order of a compound of Np or Pu, and it can choose the wrong order, or give one to a crystal that really has none."}, "notes": ["The moments are spins alone, and a site's is that within a sphere whose radius is about 0.4 of its atom's shortest bond.", "The values with spin–orbit coupling rest on a further run, with no atom moved and the spins started along c. All the others leave it out. A small change in an actinide's spin doesn't show that the coupling matters little.", "The moments on plutonium are the spins alone, without the orbital moment, which opposes the spin and is usually as large or larger. The real moments on plutonium, and their order, may be quite different, or they may vanish. With five 5f electrons plutonium's real moment is about 1 μB at most, and with six it is zero, so a larger spin here doesn't mean a larger real moment.", "With spin–orbit coupling a gap in r²SCAN+U is usually too narrow, so it needn't be nearer the real one than the gap without."], "caution": "Some of these results are doubtful; see the notes after them.", "values": {"magnetic_order": "antiferromagnetic", "kind_of_order_is_decided_in_this_method": true, "net_moment_μB_per_formula_unit": 0.0, "site_moments_μB": {"Pu": [4.44, -4.44]}, "with_spin_orbit": {"sizes_of_spin_moments_μB": {"Pu": 4.28}}, "without_it_on_the_same_k_points": {"sizes_of_spin_moments_μB": {"Pu": 4.44}}, "list_of_orders": [{"order": "the ground state's order (spins opposed in 2/3 of the Pu–Pu pairs at 6.53 Å and all at 6.62 Å)", "energy_meV_per_magnetic_atom": -0.6}, {"order": "spins opposed in 2/3 of the Pu–Pu pairs at 6.53 Å and none at 6.62 Å", "energy_meV_per_magnetic_atom": -0.6}, {"order": "spins opposed in none of the Pu–Pu pairs at 6.53 Å and all at 6.62 Å", "energy_meV_per_magnetic_atom": 0.0}, {"order": "parallel spins", "energy_meV_per_magnetic_atom": 0}]}, "structure": {"cell": {"a": 6.542, "b": 11.299, "c": 6.62, "beta": 109.29}, "sites": [["K", "2a", 0, 0, 0], ["K", "4g", 0, 0.3387, 0], ["Ac", "4h", 0, 0.1667, 0.5], ["Pu", "2d", 0, 0.5, 0.5], ["O", "4i", 0.2449, 0, 0.6952], ["O", "8j", 0.2247, 0.3407, 0.6953]], "relaxed_in": "r²SCAN+U (U = 1 eV on Pu)", "starting_structure": "a calculated one from the Alexandria database"}, "ground_state": {"method": "r²SCAN+U", "program": "dft", "energy_above_hull_meV_per_atom": 11}, "notes_on_the_results": {"notes": ["By their coarse meshes of k-points, the list's energies can be several meV off.", "The lowest orders that were compared lie within 1 meV per magnetic atom of each other, so in this method the crystal would order only below about 10 K, if at all, unless other pairs of spins couple more strongly.", "Spins are opposed in 2/3 of the Pu–Pu pairs at 6.53 Å and in all at 6.62 Å. The spins form alternating (1 1 −1) layers, 4.8 Å apart. With its spins parallel, the net moment is 5.00 μB per formula unit, which counts the spin outside the spheres too.", "This is the lowest state found from six collinear starts. The list's distances and energies, per Pu, are from rougher runs with fewer k-points, on the structure relaxed from parallel spins. With the full k-points, and relaxed only where that promised a gain, this state lies 0.6 meV per Pu below parallel spins. Relaxing this order promised next to no gain, so its structure is the one to which the parallel start relaxed.", "The electrons with a U may settle in several states, and this is the lowest that a search found in this cell."]}}